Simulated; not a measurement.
{"formula": "Li5La5Si4N12", "space_group": "P-4b2", "property": "point defect", "of": {"defect": "C on N's site", "site": ["N", "4g", 0.2128, 0.7128, 0]}, "method": {"name": "r²SCAN supercell at one k-point, searched from several starting structures in PBEsol, corrected for its size, and set against HSE06's band edges", "program": "VASP 6.6.1, with our DFT code for the band edges and the permittivity, and pydefect 0.10.1 for the correction", "known_error": "Twenty-four acceptors' levels were 0.26 eV from measured ones on average, and mostly too deep; formation energies were 0.5 eV off for Schottky and Frenkel pairs, nearly all in halides, and a like calculation of neutral oxygen vacancies was 0.8 eV off."}, "notes": ["Each charge's spin was chosen at a k-point that splits degenerate levels, and in PBEsol unless another came close there, so a higher one may be the true one. Only the nearest neighbours are listed, so longer bonds may be left out. HSE06 often makes so wide a gap too narrow, by a few tenths of an eV or, in the widest, by over 2 eV, so levels may lie further from one edge or both than is given, and one just inside the true gap may be missed. The edges' error also passes into the formation energies of charged states, and of those with a shallow or localised carrier.", "The remaining notes are on the crystal's structure and ground state.", "The gap in r²SCAN is typically 20 to 30% too narrow, by our tests."], "caution": "Some of these results are doubtful; see the notes after them.", "values": {"host_band_gap_eV": 3.54, "stable_charges": null, "transition_levels": [{"charges": "+1/0", "above_valence_band_eV": null, "below_conduction_band_eV": null}, {"charges": "0/-1", "above_valence_band_eV": null, "below_conduction_band_eV": null}], "formation_energy_with_fermi_level_at_valence_band_top_eV": {"+1": null, "0": 1.85, "-1": 3.38}, "formation_energy_with_fermi_level_in_mid_gap_eV": 1.61, "growth_for_these_energies": {"favours_the_defect": "most", "chemical_potentials_from_elements_at_0_K_eV": {"C": -0.01, "N": -2.24}, "in_equilibrium_with": ["solid Li₂SiN₂ from our own calculations", "solid LaC₄ from our own calculations", "solid Li₄C₃ from OQMD", "solid Li₂La₂Si₃ from the Materials Project"]}, "unpaired_electrons": {"+1": null, "0": 1, "-1": 0}, "capture_of_a_carrier": {"charge_before": 0, "captures": "electron", "zero_phonon_line_eV": 2.01, "relaxation_energy_eV": 0.53, "mean_phonon_energy_meV": 78, "huang_rhys_factor": null, "classical_barrier_to_nonradiative_capture_eV": null, "emission_peak_if_radiative_eV": 1.48, "emission_width_at_300_K_eV": 0.5}}, "structure": {"cell": {"a": 11.043, "c": 5.586}, "sites": [["Li", "2c", 0, 0.5, 0], ["Li", "8i", 0.1153, 0.293, 0.1443], ["La", "2d", 0, 0.5, 0.5], ["La", "8i", 0.1178, 0.8773, 0.2672], ["Si", "8i", 0.1105, 0.7323, 0.7628], ["N", "4g", 0.2128, 0.7128, 0], ["N", "4h", 0.1722, 0.6722, 0.5], ["N", "8i", 0.0301, 0.3325, 0.8051], ["N", "8i", 0.1062, 0.8909, 0.734]], "relaxed_in": "r²SCAN", "starting_structure": "a calculated one from the Materials Project"}, "ground_state": {"method": "r²SCAN", "program": "our DFT code", "energy_above_hull_meV_per_atom": 0, "magnetic_order": "none"}, "notes_on_the_results": {"notes": ["Charges from +1 to −1 were calculated, in a supercell of 104 atoms whose images lie 11.2 Å apart. There, at one mean-value k-point, away from Γ, VASP relaxed twelve defect structures with PBEsol, and then, with r²SCAN, the best at each charge that the defect held. A relaxation stops, often at its first step in the second functional, once it is predicted to gain under 4 meV more in the first or 8 meV in the second, and that gain is counted. One that runs out of steps may have up to 50 meV left. The size correction (after Kumagai and Oba) uses a static permittivity of 17.3 to 18.5 by axis. Of three sites it is on the one that is lowest at a charge of −1, by 0.07 and 0.07 eV in PBEsol. Its other charges were started only there, and on another site its levels may differ. Of the four sites that N has, only three were calculated.", "Aligned by the mean electrostatic potential, HSE06's valence-band top lies 0.54 eV below r²SCAN's, and its conduction-band bottom 0.11 eV above r²SCAN's, whose gap is 2.89 eV with the supercell's settings. Unless it is said below, a deep level stays put while those edges move, so its depth changes by that edge's shift.", "At a charge of −1, it has 2 Si at 1.79 Å, 2 Li at 2.23 Å and 2 La at 2.55 Å, where N had 2 Si at 1.75 Å, 2 Li at 2.24 Å and 2 La at 2.57 Å. At a charge of 0, with one unpaired electron and 50% of the atoms' spin on one C, it has 2 Si at 1.84 Å, 2 Li at 2.23 Å and 2 La at 2.58 Å, where N had 2 Si at 1.75 Å, 2 Li at 2.24 Å and 2 La at 2.57 Å. At a charge of +1, with two unpaired electrons and 47% of the atoms' spin on one C, it has 2 Si at 1.84 Å, 2 Li at 2.46 Å and 2 La at 2.66 Å, where N had 2 Si at 1.75 Å, 2 Li at 2.24 Å and 2 La at 2.57 Å.", "At a charge of 0 the defect can capture an electron from the conduction-band bottom, which frees 2.01 eV. The atoms then move, by 1.2 amu^½ Å in mass-weighted distance, and give 0.53 eV to phonons, so the emission peaks at 1.48 eV. Of that relaxation, 0.21 eV is the correction for the cell's size, mostly for the ions' polarisation beyond it. The motion and its forces are only those within the cell. By the forces that set off that motion, the phonons' mean energy is 78 meV. That makes the band 0.48 eV wide at half its height in the cold, and 0.50 eV at 300 K. The classical barrier to capture and the Huang–Rhys factor are too sensitive to the small forces that were left on the initial structure to be given. Any error in HSE06's gap passes into these energies. Stiff modes rule the phonons' mean energy, so a Huang–Rhys factor made from it would be a lower bound. In our tests in GaN, this method's emission peaks were 0.15 to 0.9 eV too low.", "Much of the conduction-band bottom lies on La, whose 4f levels r²SCAN misplaces, so the defect's levels are less sure than usual.", "This method gives each carrier all of its band edge's move from r²SCAN to HSE06, or none of it, though a carrier may really take a part. Carriers that several atoms near the defect share are given none, which may leave the calculated state too low at a charge of +1 and 0. So the energy at a charge of +1 turns on that, and isn't settled. That leaves the list of stable charges and the level (+1/0) unsettled.", "N₂ is taken as no richer than at 1000 K and 1 bar, and all else is at 0 K. With the Fermi level less than 0.15 eV below the conduction-band bottom its energy is below zero, so it would form until it had pushed the Fermi level back.", "With two or more holes, this defect may have a lower structure than the search found, since the atoms around it can then bond or move in more ways than were tried. So the values that this is likeliest to change aren't given, and the others are for the structures that were found."]}, "run_times": {"this_property": ["Our DFT code, r²SCAN single point (52 atoms, 12 k-points): 20 s on 4 vCPUs (Intel Xeon).", "Our DFT code, HSE06 single point with band energies (52 atoms, 12 k-points, bands at 2 k-points): 3.7 min on 32 vCPUs (Intel Xeon).", "Our DFT code, r²SCAN single point with band energies (52 atoms, 32 k-points, bands at 4 k-points): 20 s on 16 vCPUs (Intel Xeon).", "Our DFT code, r²SCAN DFPT Γ-point phonons, permittivity and Born charges with their ground state (52 atoms, 24 k-points, further k-points of its own for the field's response): 1.8 min on 16 vCPUs (AMD EPYC).", "pydefect, finite-size charge corrections, 20 runs: 2 to 8 s each on 4 vCPUs (AMD EPYC), summing to 63 s.", "Its runs, timed or not, include those on the perfect crystal, and any on an element, but not those behind its hull of competing phases."]}}